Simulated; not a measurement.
{"formula": "AlF3", "space_group": "Cmcm", "property": "Bader charges", "method": {"name": "r²SCAN, with Bader's analysis of the density", "program": "our DFT code", "known_error": "In our tests on over 100 crystals, our DFT code's and VASP's mean charges of an element differed by 0.01 e in the median, and by about 0.3 e at most, in perchlorates, where our DFT code's match a calculation with all the electrons."}, "notes": ["A Bader charge is not an oxidation state: in a salt it's usually smaller, and in an alloy it also counts how the atoms share the space.", "Our own script averages the atoms' charges, and gives any maximum of the density on a bond between two like atoms of a non-metal or metalloid to those atoms.", "The remaining notes are on the crystal's structure and ground state.", "A real form can lie above another if it is made at high pressure or temperature. DFT can also misrank two forms, as r²SCAN puts rutile above anatase, and hcp Co above bcc.", "The gap of a halide in r²SCAN is typically 25 to 35% too narrow, by our tests."], "values": {"mean_charges_e": {"Al": 2.66, "F": -0.89}, "mean_basin_volumes_Å3": {"Al": 3.0, "F": 13.5}}, "structure": {"cell": {"a": 6.927, "b": 11.936, "c": 7.083}, "sites": [["Al", "4a", 0, 0, 0], ["Al", "8d", 0.25, 0.25, 0], ["F", "4c", 0, 0.0274, 0.25], ["F", "8f", 0, 0.2861, 0.0355], ["F", "8g", 0.2223, 0.7269, 0.25], ["F", "16h", 0.1841, 0.1051, 0.5313]], "relaxed_in": "r²SCAN", "starting_structure": "a measured one from the Crystallography Open Database"}, "ground_state": {"method": "r²SCAN", "program": "our DFT code", "energy_above_hull_meV_per_atom": 8, "magnetic_order": "none"}, "notes_on_the_results": {"notes": ["The basins leave out 11% of the cell, where the density is under 0.001 electrons per bohr³.", "The remaining notes are on the crystal's structure and ground state.", "The crystal lies 8 meV per atom above another structure of this formula, a measured one (COD 1000467) in space group R-3c."]}, "run_times": {"this_property": ["Our DFT code, r²SCAN single point with Bader charges (24 atoms, 128 k-points): 24 s on 4 vCPUs (AMD EPYC)."]}}